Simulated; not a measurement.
{"formula": "ScAg6Si2", "space_group": "P4/mmm", "property": "relaxed structure and formation energy", "method": {"name": "r²SCAN", "program": "dft", "known_error": "On alloys and other crystals with few anions or none in our tests, it missed measured formation enthalpies by 0.05 eV per atom and volumes by 1.5% on average. Its competing phases and elements may have used any of our builds. Put on one zero, their energies agreed within 0.13 meV per atom in nine of ten, but about one magnetic run in fifty ended in another state."}, "notes": ["The hull is built from a list of measured and predicted phases of these elements, in the same method. Most of those were relaxed by a learned potential and then loosely by DFT, which in a few left the potential's cell as it was.", "In our tests the cohesive energies of 22 transition metals missed by 0.4 eV per atom on average, and a compound carries its elements' errors in proportion.", "The states at the Fermi level are averaged over about 0.1 eV.", "A label such as Ag1 counts that element's sites, in the structure's order.", "The formation energy is relative to hcp Sc (ferromagnetic in r²SCAN, unlike the real metal; the moments lower that metal by about 40 meV per Sc atom), fcc Ag and diamond Si.", "Our list of phases has no other structure of this formula, so none was compared."], "values": {"formation_energy_eV_per_atom": -0.111, "energy_above_hull_meV_per_atom": 82, "cohesive_energy_eV_per_atom": 3.51, "band_gap_eV": 0.0, "states_at_fermi_level_per_eV_per_atom": 0.34, "unenhanced_sommerfeld_coefficient_mJ_per_K2_per_mol_of_atoms": 0.79, "density_g_per_cm3": 7.95, "volume_Å3_per_atom": 17.38, "magnetic_order": "none", "dimensions_of_bonding": 3, "is_polar": false, "nearest_neighbours_Å": {"Si–Si": 2.23, "Ag–Si": 2.55, "Ag–Ag": 2.85, "Sc–Si": 3.06}, "neighbours": {"Sc": "8 Si at 3.06 Å and 8 Ag at 3.35 Å", "Ag1": "12 Ag (4 at 2.85 and 8 at 2.95 Å) [cuboctahedron]", "Ag2": "12 Ag (4 at 2.85 and 8 at 2.95 Å) [cuboctahedron]", "Ag3": "2 Si at 2.55 Å (104° apart), 8 Ag (4 at 2.85 and 4 at 2.95 Å) and 2 Sc at 3.35 Å [cuboctahedron]", "Si": "1 Si at 2.23 Å, 4 Ag at 2.55 Å and 4 Sc at 3.06 Å"}, "lowest_mixture_of_other_formulas": [{"formula": "Ag", "share_of_atoms": 0.667}, {"formula": "ScSi", "space_group": "Cmcm", "share_of_atoms": 0.222, "formation_energy_eV_per_atom": -0.87, "structure_is_from": "the Materials Project"}, {"formula": "Si", "share_of_atoms": 0.111}], "energy_above_that_mixture_meV_per_atom": 82}, "structure": {"cell": {"a": 4.025, "c": 9.655}, "sites": [["Sc", "1a", 0, 0, 0], ["Ag", "1b", 0, 0, 0.5], ["Ag", "1d", 0.5, 0.5, 0.5], ["Ag", "4i", 0, 0.5, 0.2772], ["Si", "2h", 0.5, 0.5, 0.1157]], "relaxed_in": "r²SCAN", "before_relaxation": {"source": "a guess, made by putting other elements into a known structure and scaling its cell", "space_group": "P4/mmm", "cell": {"a": 4.147, "c": 9.114}, "sites": [["Sc", "1a", 0, 0, 0], ["Ag", "1b", 0, 0, 0.5], ["Ag", "1d", 0.5, 0.5, 0.5], ["Ag", "4i", 0, 0.5, 0.2971], ["Si", "2h", 0.5, 0.5, 0.136]]}}, "notes_on_the_results": {"notes": ["DFT reaches this structure both by itself and after a learned potential has taken the relaxation's first steps. No distortion of lower symmetry was looked for, except any that an order of spins or orbitals brings, so the crystal may be unstable against one.", "No lower state came from starting with parallel or opposed spins."]}, "run_times": {"relaxation_and_ground_state": ["The learned potential PET-MAD, first guess at the structure, which DFT may not use (9 atoms): 13 s on 4 vCPUs (AMD EPYC).", "r²SCAN single point, 11 runs: from 8 s (9 atoms, 196 k-points, light settings) to 29 s (18 atoms, 100 k-points, spin-polarised, light settings) on 4 vCPUs (AMD EPYC), summing to 2.7 min.", "r²SCAN single point (18 atoms, 128 k-points, spin-polarised, light settings): 13 s on 16 vCPUs (AMD EPYC).", "r²SCAN relaxation, 2 runs (9 atoms): 15 s (100 k-points, 6 steps) and 20 s (256 k-points, 5 steps) on 4 vCPUs (AMD EPYC).", "r²SCAN single point with band energies (9 atoms, 294 k-points, bands at 148 k-points): 10 s on 16 vCPUs (AMD EPYC).", "Together these used 20 vCPU-minutes."]}}